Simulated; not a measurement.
{"step": "N2H4* → 2 NH2*", "covered_by": "(EtCp)*, 4 in the cell, or 2.3 a nm²", "abbreviations": {"EtCp": "ethylcyclopentadienyl, C7H9"}, "face": "Mo(110)", "about": "Part of a network of reactions for the thermal atomic layer deposition of Mo on itself. The slab was cut from the crystal at rev-vdW-DF2's lattice (a = 3.149 Å), and is 6.7 Å thick, with its lowest 50% of atoms held. In rev-vdW-DF2's tests of this slab with Cl, CO and an adatom, a finer k-mesh than the energies' moved an energy of adsorption by up to 0.03 eV (1.5%), a wider cell (where the site was the same) by 0.02 eV (0.8%), and more held layers by 0.02 eV (0.9%), where the percentages are of those energies' mean size. ", "method": "Plane-wave PAW DFT in our DFT code. rev-vdW-DF2 made the structures and vibrations, from starts that learned potentials proposed, and r²SCAN+rVV10, optB88-vdW and RPBE are single points on those structures. optB88-vdW is close kin to rev-vdW-DF2, so their agreement shows little. RPBE has no dispersion, so it binds large fragments too weakly, to the slab and to each other. A star marks what is adsorbed. Energies are electronic, with no zero-point energy unless they say so. PET-MAD ran with D3 dispersion. The slab is Mo100, with its lowest 50 atoms held, in a cell of 1.75 nm² by 25 Å, with a dipole correction. Its k-mesh is 2×2 shifted for structures and 3×3 for energies, which are extrapolated from a Gaussian smearing of 0.2 eV. Each energy had a search for lower electronic states. rev-vdW-DF2's also tested for a magnet, and the other methods have spin only where it found one. In a bond or a structure the slab's atoms are marked (s) and the layer's (l), and z is from the slab's highest atom under the layer alone. Atoms count as bonded within 1.22 times the sum of their covalent radii plus 0.1 Å, and hollows of different stacking aren't told apart. Wavenumbers are with the slab held still, so by the reduced mass the stretch of a bond to one of its atoms is too low, by up to about half where that atom is much the lighter. The layer is held still too, so the stretch of a heavy atom's bond to one of its light atoms can be several times too low. The layer's copies are spectators, and whatever the equation names is added to them. Every structure has that same count, which stay whole on the slab but are arranged anew, and its energy is taken against the layer alone, as its own search arranged it, which needn't be the lowest way. What is added can squeeze the spectators into the rest of a small cell, which can cost more than on a wide face at this coverage. Only a metal atom that is added, bare or in a complex, may bond to spectators, and not if one of its ligands is their like. Any other bond to one counts as another species, and so as another step. Whether such a layer would form, or last at a process's temperature, isn't tested here. Each reactant and product is at its lowest found, in a cell of its own with the whole layer.", "the_layer_alone_in_rev-vdW-DF2": {"copies_by_their_bonds": {"C to 1 Mo; C to 2 Mo (×4)": 3, "C to 1 Mo (×2); C to 2 Mo; C to 3 Mo (×2)": 1}}, "search": "The learned potential PET-MAD began 18 scans and 40 guesses with the bonds half made, tried tops in 112 further arrangements of the spectators, and refined the lowest. DFT tried 3 of its lowest paths, and a lower one may exist. Moves between sites, of the spectators too, are taken to be faster than the step.", "known_errors": ["Against 15 barriers of small molecules on Ru, Rh, Ir and NiAl, derived from measurements (three are those of functionals that match molecular beams, one of them RPBE), the mean absolute error was 0.41 eV (46% of the mean size) in rev-vdW-DF2, 0.50 (55%) in r²SCAN+rVV10, 0.35 (39%) in optB88-vdW and 0.16 (18%) in RPBE. On average rev-vdW-DF2 put the 7 from the gas 0.56 eV (77%) too low, the 5 splittings on the surface 0.29 eV (31%) too low and the 3 recombinations 0.28 eV (22%) too high. In rev-vdW-DF2, 29 differences between them of over 0.2 eV (0.87 on average) were 58% off, and 86% had the right sign. So rev-vdW-DF2 missed our pass mark (0.2 eV and 25%, with differences under 50% off and 85% right in sign). RPBE met it. Trends between faces are barely tested. No measured case had a halogen, a precursor or a large ligand, or was on Mo or a silicide.", "That check is of clean faces. Among spectators only two values were checked, water's binding among O on Ru and CO's barrier to burning among O on Rh (with 0.44 of a layer, against the measured 0.5), and the mean absolute error was 0.18 eV (20% of the mean size) in rev-vdW-DF2, 0.33 (37%) in r²SCAN+rVV10, 0.18 (21%) in optB88-vdW and 0.27 (30%) in RPBE. These are too few for a pass.", "A lower arrangement may exist. A fragment that is no step's reactant has seldom had such a start.", "Of 161 random states and tops on covered faces, a search twice as long from another seed found one lower by over 0.1 eV for 29 (18%), by 1.12 eV at most, and only a higher one for 25. It found one for 1 of the 2 that had none.", "In 14 random cases with no spin in the narrower cells, VASP's r²SCAN+rVV10 gave the saddles' heights over their two ends within 0.008 eV of this program's on average (1.0% of their mean size), and 0.04 eV at worst."], "outcome": "The top is a saddle that was converged on DFT's forces, with a negative curvature along its mode. DFT relaxations from its two sides gave the structures before and after it. Those could stop at 0.05 eV/Å, so either may be a shelf and no true minimum.", "top_above_the_reactants_eV": {"covered": {"rev-vdW-DF2": 0.29, "r²SCAN+rVV10": 0.35, "optB88-vdW": 0.24, "RPBE": 0.76, "range": "0.52 eV, 127% of their mean size (0.11 eV without RPBE)"}, "clean": {"rev-vdW-DF2": 0.28, "r²SCAN+rVV10": 0.39, "optB88-vdW": 0.24, "RPBE": 0.27}}, "top_above_the_free_molecule_eV": {"covered": {"rev-vdW-DF2": -0.69, "r²SCAN+rVV10": -0.78, "optB88-vdW": -0.71, "RPBE": 0.73, "range": "1.51 eV, 208% of their mean size (0.09 eV without RPBE)", "signs": "differ, but only by RPBE's"}, "clean": {"rev-vdW-DF2": -1.45, "r²SCAN+rVV10": -1.49, "optB88-vdW": -1.47, "RPBE": -0.64}}, "top_above_the_products_eV": {"covered": {"rev-vdW-DF2": 3.1, "r²SCAN+rVV10": 3.37, "optB88-vdW": 3.14, "RPBE": 2.83, "range": "0.54 eV, 17% of their mean size (0.27 eV without RPBE)"}, "clean": {"rev-vdW-DF2": 2.93, "r²SCAN+rVV10": 3.17, "optB88-vdW": 2.94, "RPBE": 2.84}}, "reaction_energy_eV": {"covered": {"rev-vdW-DF2": -2.8, "r²SCAN+rVV10": -3.02, "optB88-vdW": -2.9, "RPBE": -2.07, "range": "0.95 eV, 35% of their mean size (0.22 eV without RPBE)", "signs": "agree"}, "clean": {"rev-vdW-DF2": -2.65, "r²SCAN+rVV10": -2.78, "optB88-vdW": -2.7, "RPBE": -2.57}}, "rise_of_the_top_from_the_clean_face_eV": {"rev-vdW-DF2": 0.76, "r²SCAN+rVV10": 0.71, "optB88-vdW": 0.76, "RPBE": 1.38, "range": "0.67 eV, 74% of their mean size (0.05 eV without RPBE)", "signs": "agree"}, "rates": {"about": "By transition-state theory, at kT/h over the highest in free energy of the top and the two sides, with no tunnelling, diffusion or count of equivalent paths. Where two fragments meet, a constant is per site, and is to be multiplied by both coverages. The adsorbate's atoms vibrate harmonically on a rigid slab, with imaginary modes and those under 50 cm⁻¹ raised to that, which understates the entropy of what is loosely bound. They leave out the layer's own vibrations and the entropy of its arrangements.", "°C": [200, 300, 400], "forward": {"rev-vdW-DF2_zero_point_change_to_the_top_eV": -0.08, "rev-vdW-DF2_prefactor_over_the_top_at_300_°C_per_s": "1.1e+13", "log10_rate_constant_per_s": {"rev-vdW-DF2": [10.7, 11.2, 11.5], "r²SCAN+rVV10": [10.1, 10.7, 11.1], "optB88-vdW": [11.3, 11.6, 11.9], "RPBE": [5.8, 7.1, 8.1], "range": [5.5, 4.5, 3.8], "range_without_RPBE": [1.2, 0.9, 0.8]}}, "backward": {"rev-vdW-DF2_zero_point_change_to_the_top_eV": -0.01, "rev-vdW-DF2_prefactor_over_the_top_at_300_°C_per_s": "1.4e+13", "log10_rate_constant_per_s": {"rev-vdW-DF2": [-19.8, -14.0, -10.0], "r²SCAN+rVV10": [-22.7, -16.4, -12.0], "optB88-vdW": [-20.3, -14.4, -10.3], "RPBE": [-17.0, -11.7, -8.0], "range": [5.7, 4.7, 4.0], "range_without_RPBE": [2.9, 2.4, 2.0]}}, "from_the_gas": {"about": "Of an ideal gas that is trapped at every collision, and then either leaves or takes this step, on 15 sites a nm². It assumes a free way to where the path begins, which may be a ready hole in the layer, so the real chance may be orders of magnitude lower.", "collisions_per_site_and_s_at_10_Pa": [14000.0, 13000.0, 12000.0], "log10_chance_per_collision_if_the_way_in_is_free": {"rev-vdW-DF2": [0.0, 0.0, 0.0], "r²SCAN+rVV10": [0.0, 0.0, 0.0], "optB88-vdW": [0.0, 0.0, 0.0], "RPBE": [-12.0, -10.6, -9.5], "range": [12.0, 10.6, 9.5], "range_without_RPBE": [0.0, 0.0, 0.0]}}}, "in_rev-vdW-DF2": {"apart": {"N2H4*": "N to 1 Mo (×2)", "NH2*": "N to 2 Mo"}, "along_the_path": {"before": {"eV_against_the_top_on_the_structures_mesh": -0.28, "parting_N1–N4_Å": 1.45, "bonded": "N to 1 Mo (×2)"}, "top": {"eV_against_the_top_on_the_structures_mesh": 0.0, "parting_N1–N4_Å": 1.77, "bonded": "N to 1 Mo (×2)"}, "after": {"eV_against_the_top_on_the_structures_mesh": -2.89, "parting_N1–N4_Å": 2.93, "bonded": "N to 2 Mo (×2)"}}, "at_the_top": {"bonds_to_the_slab_Å": {"N1–Mo(s)": [2.14], "N4–Mo(s)": [2.19]}, "own_bonds_Å": {"N1–H2": 1.02, "N1–H3": 1.03, "N1–N4": 1.77, "N4–H5": 1.03, "N4–H6": 1.03}, "bader_charge_e": -0.2, "bader_charges_e": {"N1": -0.84, "H2": 0.39, "H3": 0.37, "N4": -0.82, "H5": 0.35, "H6": 0.35}, "work_function_eV": {"the_layer_alone": 3.34, "with_it": 3.12}, "wavenumbers_cm-1": "583i 161 174 197 367 405 485 491 849 912 933 967 1430 1455 3249 3338 3378 3447", "to_the_nearest_spectators_Å": ["H6–H(l) 1.87", "H3–H(l) 2.00", "H5–H(l) 2.19"], "structure_Å": "N1 0.00 0.00 2.02; H2 -0.85 -0.21 2.54; H3 0.60 0.61 2.58; N4 0.77 -1.59 2.04; H5 1.71 -1.35 2.38; H6 0.29 -2.11 2.79; Mo(s) -0.36 0.41 -0.06; Mo(s) 0.64 -2.15 -0.07; H(l) -0.69 -3.68 2.50; H(l) 1.52 2.39 2.54; H(l) 3.90 -1.44 2.44"}}, "notes": ["Some of the clean face's values are from a cell of another width."], "doubts": ["The barrier to getting through the layer from the gas has no estimate here, and may be what limits this step."], "run_times": ["a search for a fragment's layers with the learned potential PET-MAD (244 atoms): 8,285 s on 16 vCPUs (AMD EPYC).", "anneals by molecular dynamics, and relaxations with a learned potential, and not DFT (164 atoms): 132 s on one shared H100.", "relaxations with a learned potential, and not DFT (164 atoms): 2 s on one shared H100.", "rev-vdW-DF2 relaxation of a slab in our DFT code, 4 runs (164 atoms): 325 to 925 s each on 16 vCPUs (AMD EPYC).", "a run of our DFT code that needed more memory, 2 runs (164 to 170 atoms): 305 to 347 s each on 16 vCPUs (AMD EPYC).", "rev-vdW-DF2 single point on a slab in our DFT code, with a search for lower electronic states, 2 runs (164 to 170 atoms): 262 to 299 s each on 32 vCPUs (AMD EPYC).", "a search for a fragment's poses with the learned potential PET-MAD (106 atoms): 119 s on 16 vCPUs (AMD EPYC).", "a search for a step's saddles with the learned potential PET-MAD, 2 runs (106 to 170 atoms): 995 to 3,652 s each on 16 vCPUs (Intel Xeon).", "a search for a fragment's poses among spectators with the learned potential PET-MAD (170 atoms): 648 s on 16 vCPUs (AMD EPYC).", "rev-vdW-DF2 search for a saddle and its ends in our DFT code, with the learned potential PET-MAD choosing the steps (170 atoms): 4,494 s on 16 vCPUs (Intel Xeon).", "rev-vdW-DF2 single point on a slab in our DFT code, with a search for lower electronic states, 2 runs (164 atoms): 218 to 1,869 s each on 16 vCPUs (Intel Xeon).", "r²SCAN+rVV10 single point on a slab in our DFT code, with a search for lower electronic states, 2 runs (164 to 170 atoms): 320 to 633 s each on 16 vCPUs (AMD EPYC, Intel Xeon).", "optB88-vdW single point on a slab in our DFT code, with a search for lower electronic states, 2 runs (164 to 170 atoms): 138 to 198 s each on 16 vCPUs (AMD EPYC, Intel Xeon).", "RPBE single point on a slab in our DFT code, with a search for lower electronic states, 2 runs (164 to 170 atoms): 149 to 348 s each on 16 vCPUs (AMD EPYC, Intel Xeon).", "rev-vdW-DF2 force constants of an adsorbate by finite differences in our DFT code (170 atoms): 1,672 s on 16 vCPUs (AMD EPYC)."]}